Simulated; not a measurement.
{"formula": "Ba3TiTa2O9", "space_group": "P-1", "property": "band gap", "method": {"name": "HSE06, without phonons or spin–orbit coupling", "program": "dft", "known_error": "In our tests on seven magnetic oxides of Ti or V, HSE06's gap was 0.9 to 2.2 eV wider than the measured one."}, "notes": ["Those differ slightly, which adds to the error of any difference between the runs, and can by itself fail a check.", "Whether the gap is direct is judged in the zone of the magnetic cell, which is twice as large as the crystal's primitive cell and folds its bands.", "HSE06 can hold up moments and open a false gap in a compound that is really a metal, as many with one d electron or a mixed valence are.", "HSE06 with spin–orbit coupling isn't set up here for magnets.", "Spin–orbit coupling, which is left out, may change this gap.", "The remaining notes are on the crystal's structure and ground state.", "r²SCAN+U can choose the wrong magnetic order, or give one to a crystal that really has none.", "A U can give moments to a compound with one d electron that really has none, as it does the metal SrVO₃, and VO₂, whose ions really pair.", "With a U, an order of the d orbitals can distort a crystal far more than it really does."], "caution": "The crystal's structure or ground state is in some doubt; see the notes after the results.", "structure": {"cell": {"a": 5.787, "b": 5.792, "c": 7.114, "alpha": 90.23, "beta": 90.3, "gamma": 119.65}, "sites": [["Ba", "1a", 0, 0, 0], ["Ba", "2i", 0.3349, 0.671, 0.3369], ["Ti", "1b", 0, 0, 0.5], ["Ta", "2i", 0.3327, 0.6654, 0.8265], ["O", "1c", 0, 0.5, 0], ["O", "1d", 0.5, 0, 0], ["O", "1e", 0.5, 0.5, 0], ["O", "2i", 0.1701, 0.3418, 0.6755], ["O", "2i", 0.17, 0.8271, 0.6744], ["O", "2i", 0.3465, 0.174, 0.3243]], "relaxed_in": "r²SCAN+U (U = 1.4 eV on Ti)", "starting_structure": "a calculated one from the Open Quantum Materials Database"}, "values": {"band_gap_eV": 0.27, "gap_type": "indirect", "least_direct_gap_eV": 0.66, "band_gap_with_spin_orbit_eV": null, "sizes_of_the_largest_moments_within_atomic_spheres_μB": {"Ti": 1.08}}, "ground_state": {"method": "r²SCAN+U", "program": "dft", "energy_above_hull_meV_per_atom": 3, "band_gap_eV": 0.0, "band_gap_with_spin_orbit_eV": 0.0, "magnetic_order": "antiferromagnetic"}, "notes_on_the_results": {"notes": ["The remaining notes are on the crystal's structure and ground state.", "The crystal's structure is within 0.1 Å of space group P-3m1.", "The crystal's relaxation began in space group P-3m1 with 15 atoms in the primitive cell, and didn't keep that symmetry.", "Against the structure on which the magnetic orders were first compared, the lowest one's relaxation strains the crystal by up to 1.0% and shifts atoms by up to 0.06 Å.", "The crystal comes out as a metal with its U, which suits insulators: a U favours moments, and an order of charges or orbitals that would open a gap can be missed."]}, "run_times": {"this_property": ["HSE06 single point with band energies, 2 runs (30 atoms, 45 k-points, spin-polarised): 2.1 min (bands at 7 k-points) and 2.3 min (bands at 8 k-points) on 32 vCPUs (AMD EPYC).", "PBEsol+U single point, 2 runs (30 atoms, 8 k-points, spin-polarised): 16 to 33 s each on 4 vCPUs (AMD EPYC).", "PBEsol+U search for the lowest filling of the orbitals (30 atoms, 8 k-points, spin-polarised, light settings): 3.0 min on 4 vCPUs (AMD EPYC).", "HSE06 single point with band energies (30 atoms, 45 k-points, bands at 8 k-points, spin-polarised): 26 min on 32 vCPUs (AMD EPYC).", "Together these used 16 vCPU-hours."]}}